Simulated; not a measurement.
{"step": "Ru(Cp)* + H* → Ru* + CpH*", "abbreviations": {"CpH": "cyclopentadiene, C5H6", "Cp": "cyclopentadienyl, C5H5"}, "face": "CsCl-type RuSi(110)", "about": "Part of a network of reactions for the thermal atomic layer deposition of RuSi on itself. The slab was cut from the crystal at rev-vdW-DF2's lattice (a = 2.931 Å), and is 6.3 Å thick, with its lowest 50% of atoms held and Ru and Si outermost. In rev-vdW-DF2 it had the lowest surface energy of 8 endings of 5 low-index faces that aren't polar, each in its smallest cell, at chemical potentials midway between those of the film's equilibria with its two neighbouring solids. In rev-vdW-DF2's tests of this slab with Cl, CO and an adatom, a finer k-mesh than the energies' moved an energy of adsorption by up to 0.03 eV (1.5%), a wider cell (where the site was the same) by 0.02 eV (1.1%), and more held layers by 0.04 eV (2.2%), where the percentages are of those energies' mean size. The film is taken to be this form of the crystal, though it may grow in another, or be amorphous.", "method": "Plane-wave PAW DFT in our DFT code. rev-vdW-DF2 made the structures and vibrations, from starts that learned potentials proposed, and r²SCAN+rVV10, optB88-vdW and RPBE are single points on those structures. optB88-vdW is close kin to rev-vdW-DF2, so their agreement shows little, and RPBE has no dispersion, so it binds large fragments too weakly. A star marks what is adsorbed. Each fragment is alone in its cell on a clean face, where a film that grows is crowded and rough. Energies are electronic, with no zero-point energy unless they say so. The slab is Ru32Si32, with its lowest 32 atoms held, in a cell of 0.97 nm² by 25 Å, with a dipole correction. Its k-mesh is 2×2 shifted for structures and 3×3 for energies, which are extrapolated from a Gaussian smearing of 0.2 eV. Each energy had a search for lower electronic states. rev-vdW-DF2's also tested for a magnet, and the other methods have spin only where it found one. Wavenumbers are with the slab held still, so by the reduced mass the stretch of a bond to one of its atoms is too low, by up to about half where that atom is much the lighter. Reactants and products are each at their lowest found, and apart, from runs that aren't among those timed here. Atoms count as bonded within 1.22 times the sum of their covalent radii plus 0.1 Å, and hollows of different stacking aren't told apart.", "search": "The learned potential PET-MAD began 64 scans, and refined the lowest. Another learned potential climbed from 32 copies of the lowest tops. DFT tried 2 of the lowest paths, and a lower one may exist. Moves between sites and conformers are taken to be faster than the step. One calculator jumped between all these structures, which is the likely cause of any warning on its trajectory's energy.", "known_errors": ["Against 15 barriers of small molecules on Ru, Rh, Ir and NiAl, derived from measurements (three are those of functionals that match molecular beams, one of them RPBE), the mean absolute error was 0.41 eV (46% of the mean size) in rev-vdW-DF2, 0.50 (55%) in r²SCAN+rVV10, 0.35 (39%) in optB88-vdW and 0.16 (18%) in RPBE. On average rev-vdW-DF2 put the 7 from the gas 0.56 eV (77%) too low, the 5 splittings on the surface 0.29 eV (31%) too low and the 3 recombinations 0.28 eV (22%) too high. In rev-vdW-DF2, 29 differences between them of over 0.2 eV (0.87 on average) were 58% off, and 86% had the right sign. So rev-vdW-DF2 missed our pass mark (0.2 eV and 25%, with differences under 50% off and 85% right in sign). RPBE met it. Trends between faces are barely tested. No measured case had a halogen, a precursor or a large ligand, or was on Mo or a silicide.", "In all 26 whole reactions that were checked against tabulated enthalpies (of metal halides, carbonyls and RuO₄), all four methods put the way from the gaseous precursor to the film too far uphill, by a mean 1.6 to 1.9 eV a molecule (47% to 57% of the mean size). Their spread doesn't show this error, and how it's shared among the steps is unknown.", "A random 162 steps were searched again on PET-MAD alone, about three times as hard and from another seed. In rev-vdW-DF2 its top was over 0.1 eV lower (about 14% of a typical barrier) in 24, and that much higher in 11. Only 10 of the lower ones were converged saddles that lead to the products, and those were at most 0.5 eV lower.", "As a test of the program alone, VASP made r²SCAN+rVV10 single points on the same structures for 1099 steps of smaller fragments without spin. Its barriers differed from our DFT code's by a mean 0.004 eV (0.6% of their mean size), and by at most 0.03."], "outcome": "The top is a saddle that was converged on DFT's forces, with a negative curvature along its mode. DFT relaxations from its two sides gave the structures before and after it. Those could stop at 0.05 eV/Å, so either may be a shelf and no true minimum. It's the highest point of a path of several stages, not all of which DFT followed.", "reaction_energy_eV": {"rev-vdW-DF2": 1.31, "r²SCAN+rVV10": 1.29, "optB88-vdW": 1.34, "RPBE": 1.62, "range": "0.33 eV, 24% of their mean size (0.05 eV without RPBE)", "signs": "agree"}, "in_rev-vdW-DF2": {"apart": {"Ru(Cp)*": "Ru to 2 Ru and 2 Si", "H*": "H to 1 Ru", "Ru*": "Ru to 2 Ru and 2 Si", "CpH*": "C to 1 Ru (×4)"}, "along_the_path": {"before": {"eV_against_the_top_on_the_structures_mesh": -0.57, "parting_Ru1–C10_Å": 2.02, "forming_C2–H12_Å": 1.11, "bonded": "Ru to 2 Ru and 1 Si; C to 1 Ru"}, "top": {"eV_against_the_top_on_the_structures_mesh": 0.0, "parting_Ru1–C10_Å": 2.51, "forming_C2–H12_Å": 1.11, "bonded": "Ru to 2 Ru and 1 Si; C to 1 Ru (×2)"}, "after": {"eV_against_the_top_on_the_structures_mesh": -0.2, "parting_Ru1–C10_Å": 3.34, "forming_C2–H12_Å": 1.11, "bonded": "Ru to 2 Ru and 1 Si; C to 1 Ru (×2)"}}, "at_the_top": {"bonds_to_the_slab_Å": {"Ru1–Si(s)": [2.2], "Ru1–Ru(s)": [2.45, 2.6], "C8–Ru(s)": [2.27], "C10–Ru(s)": [2.49]}, "own_bonds_Å": {"C2–C4": 1.5, "C4–C6": 1.35, "C6–C8": 1.47, "Ru1–C10": 2.51, "C2–C10": 1.53, "C8–C10": 1.44}, "bader_charge_e": -0.55, "bader_charges_e": {"Ru1": -0.4, "C2": 0.01, "C4": -0.04, "C6": -0.04, "C8": -0.11, "C10": -0.17}, "work_function_eV": {"clean": 5.14, "with_it": 4.2}, "d_band_centre_of_the_bonded_atoms_when_clean_eV": -1.33, "moment_of_the_cell_μB": 1.08, "largest_move_of_a_slab_atom_Å": 0.33, "wavenumbers_cm-1": "91i 60 69 82 111 150 157 202 248 329 519 690 725 787 792 858 885 906 917 960 998 1081 1090 1117 1226 1230 1306 1332 1371 1561 2674 2856 2919 3043 3100 3122", "structure_Å": "Ru1 0.00 0.00 1.63; C2 2.48 -1.25 3.10; H3 2.11 -0.79 4.04; C4 3.49 -2.33 3.37; H5 4.48 -2.13 3.79; C6 3.03 -3.52 2.94; H7 3.56 -4.47 2.98; C8 1.70 -3.37 2.32; H9 0.96 -4.16 2.39; C10 1.34 -1.98 2.39; H11 0.28 -1.79 2.69; H12 2.92 -0.41 2.52; Si(s) 1.17 -0.51 -0.17; Ru(s) -1.69 -0.44 -0.09; Ru(s) -0.03 1.97 -0.06; Ru(s) 1.77 -2.87 0.10"}}, "run_times": ["a search for a fragment's poses with the learned potential PET-MAD (75 atoms): 418 s on 16 vCPUs (AMD EPYC).", "a search for a step's saddles with the learned potential PET-MAD (76 atoms): 2,436 s on 16 vCPUs (AMD EPYC).", "rev-vdW-DF2 search for a saddle and its ends in our DFT code, with the learned potential PET-MAD choosing the steps, 2 runs (76 atoms): 2,290 to 6,252 s each on 16 vCPUs (Intel Xeon).", "rev-vdW-DF2 relaxation of a slab in our DFT code (64 atoms): 22 s on 16 vCPUs (AMD EPYC).", "rev-vdW-DF2 single point on a slab in our DFT code, with a search for lower electronic states, 3 runs (64 to 76 atoms): 13 to 325 s each on 16 vCPUs (AMD EPYC, Intel Xeon).", "r²SCAN+rVV10 single point on a slab in our DFT code, with a search for lower electronic states, 2 runs (64 to 76 atoms): 79 to 336 s each on 16 vCPUs (AMD EPYC, Intel Xeon).", "optB88-vdW single point on a slab in our DFT code, with a search for lower electronic states, 2 runs (64 to 76 atoms): 22 to 605 s each on 16 vCPUs (AMD EPYC, Intel Xeon).", "RPBE single point on a slab in our DFT code, with a search for lower electronic states, 2 runs (64 to 76 atoms): 19 to 146 s each on 16 vCPUs (AMD EPYC).", "searches for saddles and their ends with a learned potential, and not DFT (76 atoms): 10 s on one shared H100.", "rev-vdW-DF2 relaxation of a held top in our DFT code, with the learned potential PET-MAD choosing the steps (76 atoms): 135 s on 16 vCPUs (Intel Xeon).", "rev-vdW-DF2 force constants of an adsorbate by finite differences in our DFT code, 2 runs (76 atoms): 908 to 1,173 s each on 16 vCPUs (Intel Xeon)."]}